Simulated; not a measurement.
{"formula": "Na8P2S", "space_group": "C2/m", "property": "refractive index and optical absorption", "method": {"name": "r²SCAN by independent particles, moved to HSE06's gap, without excitons, local fields, phonons or spin–orbit coupling", "program": "dft", "known_error": "In our tests on 54 crystals with direct gaps over 1.2 eV, it missed the refractive index measured below the gap by 3% on average, while Abbe numbers were about a quarter too high, and absorption near the edge was often only half the measured."}, "notes": ["The onsets share the error of HSE06's gap. In our tests on 150 semiconductors to which it gave 1 to 4 eV, HSE06 missed the measured gap by 0.3 eV on average, and was up to about 1 eV too narrow in ionic ones."], "caution": "Some of these results are doubtful; see the notes after them.", "values": {"refractive_index_at_long_wavelengths": 2.39, "electronic_permittivity": 5.73, "refractive_index_at_589_nm": 2.69, "refractive_index_at_589_nm_by_polarisation": {"along b": 2.52, "at 5° from c": 2.71, "nearly perpendicular to the bc plane": 2.83}, "birefringence_at_long_wavelengths": 0.106, "birefringence_at_589_nm": 0.312, "abbe_number": null, "onset_of_direct_absorption_at_1_per_μm_eV": 1.41, "onset_above_band_gap_eV": 0.31, "onset_of_direct_absorption_at_10_per_μm_eV": 2.48, "direct_absorption_at_589_nm_per_μm": 6.9, "efficiency_of_an_ideal_solar_cell_0.5_μm_thick_by_direct_absorption_percent": 26.3}, "structure": {"cell": {"a": 16.834, "b": 4.789, "c": 6.702, "beta": 112.78}, "sites": [["Na", "4i", 0.1005, 0, 0.4333], ["Na", "4i", 0.1659, 0, 0.9469], ["Na", "4i", 0.2849, 0, 0.6936], ["Na", "4i", 0.4834, 0, 0.2283], ["P", "4i", 0.333, 0, 0.3278], ["S", "2a", 0, 0, 0]], "relaxed_in": "r²SCAN", "starting_structure": "a calculated one from the Alexandria database"}, "ground_state": {"method": "r²SCAN", "program": "dft", "energy_above_hull_meV_per_atom": 33, "magnetic_order": "none"}, "notes_on_the_results": {"notes": ["Every transition is moved up by 0.16 eV, which makes the least direct gap 1.16 eV, as in HSE06. The band gap in HSE06 is 1.11 eV, and without phonons nothing is absorbed between the two.", "The transition across r²SCAN's least direct gap, at Γ, is allowed: its Kane energy 2|p|²/m is 1.32 eV, as a mean over polarisations.", "Some polarisation reaches 1 per μm at 1.19 eV, and at 1.55 eV all of them do, a spread of 0.36 eV. The first polarisation lies along b and the last nearly perpendicular to the bc plane, 90° apart.", "Up to 8 eV, the mean ε₂, smoothed by 0.1 eV, has peaks of 8.2 at 3.5 eV and 6.0 at 5.7 eV.", "Light of 589 nm lies above the direct gap, so the index there is the real part of a complex one, which we haven't tested and which can change fast with the wavelength. The mean index rises by 0.1286 from 656 to 486 nm, for an Abbe number of 13.1, which doesn't count, since the crystal absorbs at or near those wavelengths.", "Sunlight (AM1.5G) offers 44.1 mA/cm² above the band gap of 1.11 eV, of which a film 500 nm thick on a mirror, with no reflection at its front, absorbs 35.3 by direct transitions. With only the radiative loss of a perfect absorber with that gap, a film's efficiency would be 26.3%.", "The remaining notes are on the crystal's structure and ground state.", "At its size, the gap in r²SCAN is typically 20 to 40% too narrow, by our tests, and can be under half the real one."]}, "run_times": {"this_property": ["HSE06 single point (11 atoms, 72 k-points): 25 s on 16 vCPUs (Intel Xeon).", "r²SCAN single point with independent-particle optics (11 atoms, 144 k-points, 91 bands, k·p interpolation between the k-points): 77 s on 4 vCPUs (Intel Xeon).", "r²SCAN single point with independent-particle optics (11 atoms, 144 k-points, 1 k-point for the optics, 17 empty bands): 33 s on 4 vCPUs (Intel Xeon).", "Together these used 14 vCPU-minutes."]}}